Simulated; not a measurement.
{"formula": "Bi2MgTiO6", "space_group": "P1", "property": "effective masses", "method": {"name": "r²SCAN without spin–orbit coupling or phonons, as the bare bands' conductivity masses, averaged over each edge's carriers at 300 K", "program": "The DFT code and BoltzTraP2 26.3.1", "known_error": "Without spin–orbit coupling, masses in compounds of Tl, Pb, Bi, Po or At can be far off, and in our tests on two lead chalcogenides were about four times the measured ones or more."}, "notes": ["A carrier's mass is the harmonic mean over directions.", "The distance to the next band is the least at one k-point, among the states within 0.1 eV of the edge.", "Spin–orbit coupling on its heavy atoms can change the masses markedly.", "Coordinates of k are in the reciprocal axes of the conventional cell.", "The remaining notes are on the crystal's structure and ground state.", "With spin–orbit coupling a gap in r²SCAN is usually too narrow, so it needn't be nearer the real one than the gap without."], "values": {"electron_mass_mₑ": 0.39, "electron_masses_by_direction_mₑ": {"at 13° from b": 0.38, "at 20° from a": 0.39, "at 20° from [11−1]": 0.41}, "electron_density_of_states_mass_mₑ": 0.39, "effective_density_of_conduction_states_at_300_K_per_cm3": 6e+18, "conduction_bottom_at": "zone-boundary point k = (0, 0, 0.5)", "distance_to_the_next_conduction_band_eV": 0.59, "hole_mass_mₑ": 1.6, "hole_masses_by_direction_mₑ": {"at 9° from [110]": 1.0, "at 10° from [1−10]": 1.8, "at 9° from the normal to the ab plane": 3.2}, "hole_density_of_states_mass_mₑ": 2.0, "effective_density_of_valence_states_at_300_K_per_cm3": 7.2e+19, "valence_top_at": "zone-boundary point k = (0.5, −0.5, 0)", "distance_to_the_next_valence_band_eV": 0.14}, "structure": {"cell": {"a": 5.42, "b": 5.426, "c": 5.935, "alpha": 62.75, "beta": 64.53, "gamma": 88.65}, "sites": [["Bi", "1a", 0, 0, 0], ["Bi", "1a", 0.4697, 0.5579, -0.0047], ["Mg", "1a", 0.3232, 0.8434, 0.4232], ["Ti", "1a", 0.8179, 0.3208, 0.409], ["O", "1a", 0.1292, 0.644, 0.3057], ["O", "1a", 0.144, 0.1694, 0.2811], ["O", "1a", 0.1557, 0.6868, 0.8373], ["O", "1a", 0.6428, 0.646, 0.3012], ["O", "1a", 0.6451, 0.1497, 0.2929], ["O", "1a", 0.6525, 0.1139, 0.7907]], "relaxed_in": "r²SCAN", "starting_structure": "a calculated one from the Alexandria database"}, "ground_state": {"method": "r²SCAN", "program": "dft", "energy_above_hull_meV_per_atom": 25, "magnetic_order": "none"}, "notes_on_the_results": {"notes": ["The remaining notes are on the crystal's structure and ground state.", "Another structure of this formula, one from the Materials Project in space group R3, lies 11 meV per atom below the crystal.", "Without spin–orbit coupling, a wide gap in r²SCAN of an oxide of Bi is typically within about 10% of the measured edge of absorption."]}, "run_times": {"this_property": ["r²SCAN single point with band energies, 5 runs (10 atoms, 72 k-points): from 13 s (bands at 226 k-points) to 18 s (bands at 263 k-points) on 16 vCPUs (AMD EPYC), summing to 73 s.", "BoltzTraP2, band interpolation and Boltzmann transport (10 atoms, 3 bands, 729 irreducible k-points): 19 s on 4 vCPUs (AMD EPYC).", "Together these used 21 vCPU-minutes."]}}